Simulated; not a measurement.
{"formula": "Ca2V3O8", "space_group": "P6_3", "property": "lattice thermal conductivity", "of": {"temperature_K": 600}, "method": {"name": "the phonons' Boltzmann equation with three-phonon, four-phonon and isotope scattering but none by spins, and wave-like tunnelling between branches, on forces from r²SCAN+U", "program": "The DFT code, phono3py 4.13 and FourPhonon 1.3, with our own scripts for the force constants", "known_error": "In our tests near 300 K, some in PBEsol, crystals that were too anharmonic for this method or had imaginary modes came out at 0.3 to 4 times the measured value."}, "notes": ["The crystal is taken as perfectly ordered, and any mixing of its elements on one kind of site, as in a solid solution, would usually lower the conductivity, and greatly if their masses differ widely.", "An element's sites are numbered in the order in which the structure lists them.", "Wavevectors q are in the reciprocal axes of the conventional cell.", "The remaining notes are on the crystal's structure and ground state.", "r²SCAN+U can choose the wrong magnetic order, or give one to a crystal that really has none.", "A U can give moments to a compound with one d electron that really has none, as it does the metal SrVO₃, and VO₂, whose ions really pair."], "caution": "Some of these results are doubtful; see the notes after them.", "structure": {"cell": {"a": 5.962, "c": 10.506}, "sites": [["Ca", "2b", "1/3", "2/3", 0], ["Ca", "2b", "1/3", "2/3", 0.4158], ["V", "6c", 0.1484, 0.3265, 0.6904], ["O", "2a", 0, 0, 0.091], ["O", "2b", "1/3", "2/3", 0.7876], ["O", "6c", 0.0429, 0.5347, 0.589], ["O", "6c", 0.137, 0.8284, 0.2832]], "relaxed_in": "r²SCAN+U (U = 1 eV on V)", "starting_structure": "a calculated one from the Alexandria database"}, "values": {"conductivity_W_per_m_K": null}, "ground_state": {"method": "r²SCAN+U", "program": "dft", "energy_above_hull_meV_per_atom": 129, "magnetic_order": "antiferromagnetic"}, "notes_on_the_results": {"notes": ["The conductivity isn't settled, since at 600 K the calculated widths of its phonons are on average 11.2% of their frequencies, and we trust this perturbation theory only up to 8%. The fitted force constants give no imaginary phonon.", "The solution itself came to 2.07 W/(m K), as a mean over directions. That and the figures below may be far off, and count as no values. In our tests, crystals that were too anharmonic mostly came out at 0.4 to 0.9 times their measured conductivities, but CuI at 4 times. The force constants were fitted to the forces in 28 randomly displaced supercells, with Born charges found by perturbation theory with PBEsol+U, on the crystal as relaxed in that, with a U of 2.4 eV on V.", "By direction, the solution came to 2.36 W/(m K) in the plane of a and b, and 1.49 along c.", "The forces are those of the antiferromagnetic state that was calculated, at 0 K. Its spins or orbitals then have less symmetry than the crystal, so the fit averages the force constants over their domains, and misses the harmonic forces by 0.2%. Heat that the spins carry is left out, and so is their scattering of phonons. That scattering would lower the lattice's part, above all where the spins are disordered. In our test at 300 K, MnF₂, MnO and MnTe, and NiO and Fe₂O₃ with a U, came out at 0.7 to 1.4 times their measured conductivities, but Cr₂O₃ at 3.4 times.", "The heat capacity is 3.08 MJ/(m³ K). In displacements as large as classical thermal motion's, the cubic forces are 23% of the harmonic ones. The strongest bonds set that figure, which says little of a loosely held atom. Over all the modes, most of which carry little heat, the phonons' widths are on average 11.2% of their frequencies. Four-phonon collisions make 14% of the scattering of those that carry the heat.", "Half of the heat is carried by phonons below 69 cm⁻¹, and nine tenths below 194, in a spectrum that reaches 763. Half is carried by free paths of over 5.3 nm, in modes that hold 0.95% of the heat capacity. Half is carried by phonons that are faster than 2.9 km/s, and half by those that live longer than 1.4 ps. These medians follow whichever modes still carry the heat, so more scattering can raise them.", "By frequency, in steps of 50 cm⁻¹ from zero, the shares of the heat are 28, 51, 7, 4, 4 and 1%, with 5% above 300. By branch, counted from the lowest at each wavevector, the first 6 carry 22, 24, 17, 12, 7 and 1%, and the other 72 together 17%.", "These are the 8 modes with the largest shares of the heat on this mesh of 245 wavevectors, each with its number of equivalent wavevectors, its frequency, speed and lifetime, and their joint share: branch 2 at q = (1/7, 0, 1/5), ×12, 37 cm⁻¹, 3.8 km/s, 4.5 ps, 7.1%; branch 3 at q = (1/7, 0, 0), ×6, 66 cm⁻¹, 6.9 km/s, 2.0 ps, 6.7%; branch 4 at q = (1/7, 0, 1/5), ×12, 73 cm⁻¹, 6.3 km/s, 1.4 ps, 6.0%; branch 1 at q = (1/7, 0, 0), ×6, 20 cm⁻¹, 2.8 km/s, 7.0 ps, 3.7%; branch 3 at q = (0, 0, 1/5), ×2, 43 cm⁻¹, 6.6 km/s, 5.3 ps, 3.6%; branch 1 at q = (1/7, 0, 1/5), ×12, 32 cm⁻¹, 2.8 km/s, 3.7 ps, 3.4%; branch 3 at q = (1/7, 0, 2/5), ×12, 57 cm⁻¹, 3.6 km/s, 2.4 ps, 2.7%; branch 2 at q = (1/7, 1/7, 1/5), ×12, 59 cm⁻¹, 3.5 km/s, 2.0 ps, 2.2%. The modes nearest Γ also stand for the longer waves that the mesh misses, so their shares, and those of the lowest frequencies, depend on the mesh.", "It would be 8% higher without four-phonon scattering, the same with one isotope of each element, and 1% lower by relaxation times, which treat every collision as resisting the flow. Tunnelling between modes gives 56% of it, or 1.2 W/(m K), which is left out of the shares of the heat above. Our own correction for the longest sound waves, which phono3py's mesh samples poorly, gives 6% of the conductivity. In grains of 100 nm, whose walls scatter every phonon, it is 1.99 W/(m K), or 96% as much. That includes 1.2 W/(m K) of tunnelling, which was calculated again with the walls' scattering added to the modes' widths. Of the heat in those grains, tunnelling aside, half is carried below 71 cm⁻¹ and nine tenths below 208, and the lowest three branches carry 61%. With tunnelling, the conductivity within such a grain is 2.29 W/(m K) along a, 2.29 along b and 1.40 along c. Tunnelling isn't calculated again for the mean values without four-phonon scattering and with one isotope of each element, but is held at 1.2 W/(m K).", "By the fitted force constants, the lowest optical mode at Γ is 57 cm⁻¹, moving the atoms mostly perpendicular to c, with 59% of its kinetic energy on V and 31% on O; and the lowest mode of the waves that double the cell, at A, is 33 cm⁻¹, moving the atoms mostly perpendicular to c, with 54% of its kinetic energy on V, 29% on O (10% on O3) and 17% on Ca. Under 40 cm⁻¹ the fit can be off by tens of cm⁻¹, and can hide a weak instability. A mode can be low because its atoms are heavy, so these shares needn't show which atom is held most loosely.", "At 600 K its phonons are strongly damped. Heat then also shifts their frequencies, which is left out, and can change the value by a third or more.", "A separate calculation of its harmonic spectrum, by frozen waves, found no imaginary mode at its own wavevectors.", "The remaining notes are on the crystal's structure and ground state.", "Another structure of this formula, one from the Materials Project in space group C2/m, lies 106 meV per atom below the crystal."]}, "run_times": {"this_property": ["Drawing of randomly displaced supercells: 4 s on 4 vCPUs (AMD EPYC).", "r²SCAN+U single point, 32 runs (spin-polarised): from 93 s (156 atoms, 4 k-points) to 20 min (260 atoms, 9 k-points) on 16 vCPUs (AMD EPYC), summing to 2.9 h.", "PBEsol+U single point, 3 runs (52 atoms, spin-polarised): from 22 s (16 k-points) to 56 s (60 k-points) on 16 vCPUs (AMD EPYC), summing to 1.7 min.", "PBEsol+U search for the lowest filling of the orbitals (52 atoms, 4 k-points, spin-polarised, light settings): 3.8 min on 4 vCPUs (AMD EPYC).", "PBEsol+U relaxation (52 atoms, 16 k-points, spin-polarised, 7 steps): 58 s on 16 vCPUs (AMD EPYC).", "PBEsol+U single point with band energies, 2 runs (52 atoms, 60 k-points, spin-polarised): 89 s (bands at 20 k-points) and 3.0 min (bands at 69 k-points) on 16 vCPUs (AMD EPYC).", "PBEsol+U DFPT permittivity and Born charges with their ground state (52 atoms, 45 k-points, further k-points of its own for the field's response, spin-polarised): 10 min on 16 vCPUs (AMD EPYC).", "phono3py and FourPhonon, phonon Boltzmann transport with three-phonon scattering and randomly sampled four-phonon processes, after a fit of force constants to given forces (26 atoms, 245 three-phonon q-points): 7.4 min on 16 vCPUs (AMD EPYC).", "Together these used 53 vCPU-hours."]}}